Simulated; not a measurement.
{"formula": "NaCaVO4", "space_group": "Cmcm", "property": "electronic permittivity and Born charges", "method": {"name": "HSE06 perturbation theory, with the ions held, on the structure from r²SCAN", "program": "dft", "known_error": "In our tests of HSE06 on 19 crystals without moments, the electronic permittivity was typically 2% from the measured one, and at worst 35% too low."}, "notes": ["The indices and the reflectance, at normal incidence, hold well below the gap and above the vibrations, and the polarisability is by Clausius and Mossotti's relation. A single permittivity is a mean over directions, and the single index and the reflectance follow from the mean electronic permittivity. The principal indices are listed lowest first, and the birefringence is their spread.", "Tensors have x along a and y in the plane of a and b, and a Born tensor is that of the atom at its site's listed position, with a row for each direction of the field. An element's sites are numbered in the structure's order.", "The structure's stability wasn't tested in HSE06.", "The remaining notes are on the crystal's structure and ground state.", "In a chromate or an alkali metal's vanadate, the gap in r²SCAN can be too wide, as four were by 15 to 23% in our tests."], "caution": "The crystal's structure or ground state is in some doubt; see the notes after the results.", "values": {"electronic_permittivity": 3.03, "refractive_index": 1.74, "principal_refractive_indices": [1.728, 1.747, 1.748], "birefringence": 0.02, "reflectance_below_the_gap": 0.073, "electronic_polarisability_Å3_per_formula_unit": 9.34, "electronic_permittivity_tensor": [[3.05, 0, 0], [0, 3.06, 0], [0, 0, 2.99]], "born_charges_e": [{"site": "Na", "mean": 1.12, "tensor": [[1.04, 0, 0], [0, 1.11, 0], [0, 0, 1.21]]}, {"site": "Ca", "mean": 2.7, "tensor": [[2.82, 0, 0], [0, 2.81, 0.64], [0, -0.48, 2.48]]}, {"site": "V", "mean": 3.45, "tensor": [[3.43, 0, 0], [0, 3.5, 0], [0, 0, 3.43]]}, {"site": "O1", "mean": -1.72, "tensor": [[-0.88, 0, 0], [0, -1.96, -0.99], [0, -1.22, -2.32]]}, {"site": "O2", "mean": -1.92, "tensor": [[-2.77, 1.1, 0], [1.12, -1.76, 0], [0, 0, -1.23]]}]}, "structure": {"cell": {"a": 5.876, "b": 9.262, "c": 7.119}, "sites": [["Na", "4c", 0, 0.3204, 0.25], ["Ca", "4a", 0, 0, 0], ["V", "4c", 0, 0.6472, 0.25], ["O", "8f", 0, 0.2469, 0.5576], ["O", "8g", 0.2396, 0.5367, 0.25]], "relaxed_in": "r²SCAN", "starting_structure": "a calculated one from the Materials Project"}, "ground_state": {"method": "r²SCAN", "program": "dft", "energy_above_hull_meV_per_atom": 13, "magnetic_order": "none"}, "notes_on_the_results": {"notes": ["The remaining notes are on the crystal's structure and ground state.", "The crystal lies 13 meV per atom above another structure of this formula, one built by analogy with a form of NaCaAsO₄, in space group Pnma."]}, "run_times": {"this_property": ["HSE06 single point (14 atoms, 16 k-points): 9 s on 16 vCPUs (Intel Xeon).", "HSE06 DFPT permittivity and Born charges with their ground state (14 atoms, 16 k-points, further k-points of its own for the field's response): 35 s on 16 vCPUs (AMD EPYC).", "Together these used 12 vCPU-minutes."]}}